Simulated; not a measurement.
{"formula": "FeGe", "space_group": "P6/mmm", "property": "Raman spectrum", "method": {"name": "harmonic modes at Γ, from force constants by displacements in r²SCAN", "program": "The DFT code, with our own scripts for the modes and their symmetries", "known_error": "In our tests on 8 metals, half of 23 measured Raman lines were met within 2.1%, but three were 13 to 15% off."}, "notes": ["The lines' areas aren't calculated.", "Scattering by magnons is left out.", "The k-points can move a metal's low modes far: in our tests a denser mesh raised one by half in one metal, and made a large imaginary one real in another.", "The remaining notes are on the crystal's structure and ground state.", "r²SCAN puts the magnetic metals Cr, Fe and Co too low in energy beside many of their compounds, so one that has been made can seem unstable, most of all where that element is among its competing phases.", "r²SCAN can give a metal moments that are too large, or that the real one lacks, and can choose the wrong order."], "caution": "Some of these results are doubtful; see the notes after them.", "values": {"lines_allowed_by_symmetry": 1, "strongest_line_cm-1": 170, "strongest_line_percent_of_area": null, "strongest_line_efficiency_1e-9_per_cm_per_sr": null, "total_efficiency_1e-9_per_cm_per_sr": null, "lines": [{"frequency_cm-1": 170, "symmetry": "E2g", "kinetic_energy_and_motion": "Ge 100%"}], "optical_modes_by_where_symmetry_allows_them": {"Raman": "E2g", "infrared": "2A2u + 3E1u", "neither Raman nor infrared": "B1g + B1u + B2u + E2u"}}, "structure": {"cell": {"a": 4.986, "c": 4.087}, "sites": [["Fe", "3f", 0.5, 0, 0], ["Ge", "1a", 0, 0, 0], ["Ge", "2d", "1/3", "2/3", 0.5]], "relaxed_in": "r²SCAN", "starting_structure": "a calculated one from the Materials Project"}, "ground_state": {"method": "r²SCAN", "program": "dft", "energy_above_hull_meV_per_atom": 58, "magnetic_order": "antiferromagnetic", "kind_of_order_is_decided_in_this_method": false}, "notes_on_the_results": {"notes": ["In r²SCAN the crystal has no gap, so any laser would be in resonance.", "A separate calculation of its harmonic spectrum, by frozen waves, found no imaginary mode at its own wavevectors.", "The remaining notes are on the crystal's structure and ground state.", "The magnetic order is undecided, since the lowest states are too close to rank with confidence."]}, "run_times": {"this_property": ["r²SCAN finite-difference Γ-point phonons with their ground state (12 atoms, 600 k-points, spin-polarised): 5.4 min on 16 vCPUs (AMD EPYC)."]}}